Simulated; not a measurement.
{"formula": "La2CuScSe5", "space_group": "Cmc2_1", "property": "band gap", "method": {"name": "HSE06, without phonons or spin–orbit coupling, but for the values that name the coupling", "program": "dft", "known_error": "In our tests on 80 compounds of Cu or Ag, HSE06 missed the measured gap by 0.35 eV on average, and was usually too narrow."}, "notes": ["Coordinates of k are in the reciprocal axes of the conventional cell."], "structure": {"cell": {"a": 4.074, "b": 17.507, "c": 12.113}, "sites": [["La", "4a", 0, 0.1115, 0], ["La", "4a", 0, 0.1253, 0.3783], ["Cu", "4a", 0, 0.4332, 0.238], ["Sc", "4a", 0, 0.1923, 0.6769], ["Se", "4a", 0, 0.0471, 0.6348], ["Se", "4a", 0, 0.2891, 0.0253], ["Se", "4a", 0, 0.3072, 0.3315], ["Se", "4a", 0, 0.3511, 0.6856], ["Se", "4a", 0, 0.499, 0.9101]], "relaxed_in": "r²SCAN", "starting_structure": "a calculated one from the Alexandria database"}, "values": {"band_gap_eV": 0.88, "gap_type": "indirect", "valence_top_at": "Γ", "conduction_bottom_at": "zone-boundary point k = (0, 1, 0)", "least_direct_gap_eV": 1.02, "least_direct_gap_at": "Γ", "band_gap_with_spin_orbit_eV": 0.86}, "ground_state": {"method": "r²SCAN", "program": "dft", "energy_above_hull_meV_per_atom": 0, "band_gap_eV": 0.47, "magnetic_order": "none"}, "notes_on_the_results": {"notes": ["The gap with spin–orbit coupling is HSE06's, less the 0.02 eV that the coupling takes from the gap in r²SCAN on this structure."]}, "run_times": {"this_property": ["HSE06 single point with band energies (18 atoms, 60 k-points, bands at 3 k-points): 76 s on 32 vCPUs (AMD EPYC).", "HSE06 single point (18 atoms, 60 k-points): 52 s on 32 vCPUs (AMD EPYC).", "r²SCAN+SOC single point with band energies (18 atoms, 40 k-points, with a search for the band edges over many further k-points): 2.8 min on 16 vCPUs (AMD EPYC).", "Together these used 1.9 vCPU-hours.", "Of these, the runs added for a study of the band edges with spin–orbit coupling (methods run: r²SCAN+SOC) used 45 vCPU-minutes.", "A calculation may also rest on runs that weren't added for it."]}}